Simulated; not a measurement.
{"formula": "Y2AuZn16", "space_group": "R3m", "property": "Mössbauer parameters", "of": {"nucleus": "197Au"}, "method": {"name": "r²SCAN", "program": "dft", "known_error": "Those of linear gold(I) were 11 to 38% too small, and those of square-planar gold(III) up to 1.9 mm/s off, most of all where the measured one is near zero."}, "notes": ["Spin–orbit coupling is left out, which can move the gradients at and beside Au. In our tests it moved some heavy elements' by next to nothing, and Bi's in Bi₂Se₃ by over half."], "values": {"sites": {"Au": {"isomer_shift_mm_per_s": null, "quadrupole_splitting_mm_per_s": -0.68, "Vzz_1e21_V_per_m2": -6.43, "asymmetry": 0, "Vzz_axis": "along c (towards a neighbouring Zn)"}}}, "structure": {"cell": {"a": 8.884, "c": 13.017}, "sites": [["Y", "3a", 0, 0, 0], ["Y", "3a", 0, 0, 0.325], ["Au", "3a", 0, 0, 0.5609], ["Zn", "3a", 0, 0, 0.7657], ["Zn", "9b", 0.1619, 0.8381, 0.1499], ["Zn", "9b", 0.1683, 0.8317, 0.4961], ["Zn", "9b", 0.171, 0.829, 0.8427], ["Zn", "18c", 0.0378, 0.3708, 0.3292]], "relaxed_in": "r²SCAN", "starting_structure": "a calculated one from the Alexandria database"}, "ground_state": {"method": "r²SCAN", "program": "dft", "energy_above_hull_meV_per_atom": 0, "magnetic_order": "none"}, "notes_on_the_results": {"notes": ["The parameters are for atoms at rest. Velocities are for the γ ray of 77.3 keV. The splitting has the sign of eQVzz, for the ground level's tabulated quadrupole moment Q of +547 mb (Stone, IAEA, INDC(NDS)-0833, 2021).", "At Au the isomer shift comes out as +2.33 mm/s.", "At Au, a coarser mesh of k-points changes the quadrupole splitting by 0.05 mm/s.", "By Löwdin's projections in the DFT code, Au's d orbitals hold 9.75 electrons, and dxy + dx²−y² − (dxz + dyz)/2 − dz² is +0.01, with z along the axis of Vzz. These counts move charge from anions to cations, so they compare only between sites with like neighbours, and to about 0.03 electron. A positive imbalance makes Vzz more positive, but uneven p orbitals, which aren't counted, often outweigh it.", "The isomer shift is against a source in Pt, from the density at the nucleus by a straight line that is fitted to the measured shifts of 12 sites. It misses those by nearly a fifth of their range, so the shift isn't given as a value."]}, "run_times": {"this_property": ["r²SCAN single point with electric field gradients (19 atoms, 686 k-points): 3.4 min on 4 vCPUs (Intel Xeon).", "r²SCAN single point with electric field gradients on a coarser k-mesh as a check (19 atoms, 400 k-points): 44 s on 4 vCPUs (Intel Xeon).", "r²SCAN single point (19 atoms, 400 k-points): 32 s on 16 vCPUs (AMD EPYC).", "Together these used 25 vCPU-minutes."]}}